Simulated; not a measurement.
{"formula": "Ca2PtCu3Ge4", "space_group": "P-4m2", "property": "orbital make-up of the electronic states", "method": {"name": "r²SCAN, with Löwdin's projections of the states", "program": "our DFT code", "known_error": "In our tests on 61 crystals, our DFT code and VASP agreed within 0.05 eV on a centre and 1 point on a share nine times in ten, but another choice of orbitals often changes a share by 10 to 60% of itself, and typically moves a centre by 0.1 eV, or by 0.3 for an early metal's d and 0.7 for a metal's p."}, "notes": ["Our DFT code projects the states on free atoms' orbitals, made orthogonal by Löwdin's method, and our own script averages over energy, so counts and shares are approximate.", "A shell's centre is the mean energy of the middle 80% of its filled states, over all its element's atoms, and its marks are the means around their 10% and 90% points. Its count includes its share of the bonds, so a formally empty shell has one too.", "Energies are from the Fermi level, and states are counted down to −12 eV, or −17 for Ge 4s and Ge 4p. A shell may have gaps between its marks, so its centre is a mean and needn't be a level. Weight in a distant band can pull a mark far out, and the centre too.", "Densities of states are of both spins, and are converged to about 5%, except beside narrow peaks and in dips. Those at the Fermi level are averaged over about 0.1 eV, so beside a steep edge they take in its tail.", "The rest of the states lies in shells that aren't named, such as most elements' outer s, or in no orbital, as between the atoms. Most metals' empty p shells aren't projected on, so their neighbours' counts and shares take in part of that weight.", "The empty d shell of Ca is projected on for the shares, and not for the counts.", "The d shell of Ca is wide enough to take in part of the neighbours' states, so its weight at the Fermi level can be too high.", "These states are calculated without spin–orbit coupling, which would split Pt 5d."], "values": {"filled_shells": {"Pt 5d": {"electrons_per_atom": 9.1, "centre_eV": -3.88, "lower_mark_eV": -5.6, "upper_mark_eV": -1.7}, "Cu 3d": {"electrons_per_atom": 9.7, "centre_eV": -3.54, "lower_mark_eV": -4.5, "upper_mark_eV": -2.5}, "Ge 4s": {"electrons_per_atom": 1.6, "centre_eV": -8.79, "lower_mark_eV": -11.0, "upper_mark_eV": -2.6}, "Ge 4p": {"electrons_per_atom": 3.3, "centre_eV": -3.31, "lower_mark_eV": -6.4, "upper_mark_eV": -0.6}}, "states_at_the_fermi_level_per_eV_per_atom": 0.41, "mean_states_per_eV_per_atom_in_ranges_from_the_fermi_level": {"−1.5 to 0 eV": 0.43, "−0.3 to 0 eV": 0.42, "0 to 0.3 eV": 0.4, "0 to 1.5 eV": 0.31}, "shares_at_the_fermi_level_percent": {"Ge 4p": 46, "Ca 3d": 17, "Pt 5d": 11, "Cu 3d": 10, "Ge 4s": 7, "the rest": 10}, "states_at_the_fermi_level_per_eV_per_atom_of_its_element": {"Ca 3d": 0.34, "Pt 5d": 0.43, "Cu 3d": 0.14, "Ge 4s": 0.067, "Ge 4p": 0.47}}, "structure": {"cell": {"a": 4.188, "c": 10.069}, "sites": [["Ca", "2g", 0, 0.5, 0.25], ["Pt", "1a", 0, 0, 0], ["Cu", "1b", 0.5, 0.5, 0], ["Cu", "2g", 0, 0.5, 0.6302], ["Ge", "1c", 0.5, 0.5, 0.5], ["Ge", "1d", 0, 0, 0.5], ["Ge", "2g", 0, 0.5, 0.867]], "relaxed_in": "r²SCAN", "starting_structure": "a calculated one from the Alexandria database"}, "ground_state": {"method": "r²SCAN", "program": "our DFT code", "energy_above_hull_meV_per_atom": 46, "magnetic_order": "none"}, "notes_on_the_results": {"notes": ["Within 1.5 eV of the Fermi level the density of states, per eV and atom and averaged over about 0.1 eV, is highest (0.51) at the lower end of that range. Within 1.5 eV of the Fermi level it is lowest (0.19) at +1.35 eV."]}, "run_times": {"this_property": ["Our DFT code, r²SCAN single point with density of states, 2 runs (10 atoms, 324 k-points, 1,792-point k-mesh for the density of states): 27 to 32 s each on 16 vCPUs (AMD EPYC).", "Of these, the runs added for the analysis of the shells (methods run: r²SCAN) used 7.2 vCPU-minutes.", "Of these, the runs added for the analysis of the Fermi level (methods run: r²SCAN) used 8.5 vCPU-minutes.", "A calculation may also rest on runs that weren't added for it."]}}